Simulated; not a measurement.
{"formula": "Sr2NiZn4Ga3", "space_group": "P-4m2", "property": "optical response and colour of a metal", "method": {"name": "r²SCAN", "program": "dft", "known_error": "In our tests on 21 metals, its reflectance near 633 nm missed the measured one by 4 percentage points in the median, but by 19 to 28 in copper, TiN and AuAl₂, and in an earlier test by 38 in VN."}, "notes": ["The spectrum is that of independent particles, without local fields or spin–orbit coupling. The free electrons' damping isn't calculated, but taken as 0.1 eV. The transitions between bands are smeared by 0.1 eV, and their lifetimes, which would smooth peaks and dips, are left out.", "A reflectance is a flat surface's at normal incidence, and the colour is that of its mirror reflection in daylight. They and ε are means over polarisations. The film is free-standing and has that mean ε, and the sunlight is AM1.5G. The sphere is far smaller than the wavelength, and a value for a range is a mean over photon energy.", "The lowest plasmon is taken as the first energy at which ε₁ rises through zero with an ε₂ under 2, or under 5 if that zero is sharp. The strongest peak of energy loss can lie far higher. Over 8 eV ε₁ often grazes zero, so the plasmon can be many eV wide, and another zero could have counted. Its energy hasn't been tested against measurement."], "structure": {"cell": {"a": 4.303, "c": 10.524}, "sites": [["Sr", "2g", 0, 0.5, 0.2438], ["Ni", "1a", 0, 0, 0], ["Zn", "1c", 0.5, 0.5, 0.5], ["Zn", "1d", 0, 0, 0.5], ["Zn", "2g", 0, 0.5, 0.8817], ["Ga", "1b", 0.5, 0.5, 0], ["Ga", "2g", 0, 0.5, 0.6353]], "relaxed_in": "r²SCAN", "starting_structure": "a calculated one from the Alexandria database"}, "values": {"unscreened_plasma_energy_of_free_electrons_eV": 4.76, "least_unscreened_plasma_energy_over_polarisations_eV": 3.38, "polarisation_of_plasmon_and_onset": "across c", "lowest_plasmon_eV": 12.1, "interband_onset_eV": null, "reflectance_percent": {"450 nm": 56, "550 nm": 60, "633 nm": 56, "650 nm": 57}, "permittivity_at_633_nm": {"ε1": -3.9, "ε2": 16}, "interband_ε2": {"0.5 eV": 83, "0.75 eV": 42, "1 eV": 28, "1.25 eV": 27, "1.5 eV": 25, "2 eV": 16, "3 eV": 9.8, "5 eV": 6.4}, "plasmonic_quality_−ε1/ε2_at_633_nm": 0.25, "colour_CIELAB": {"L*": 81, "a*": -3, "b*": 2, "C*": 4}, "sunlight_absorbed_by_an_opaque_piece_percent": 35, "daylight_through_a_10_nm_film_percent": 26, "width_of_hyperbolic_range_eV": 0.0, "absorption_of_a_small_sphere_in_water_um2_per_um3": {"400 to 700 nm": 20, "700 to 1350 nm": 5.2}, "mean_interband_ε2_from_800_to_2500_nm": 38}, "ground_state": {"method": "r²SCAN", "program": "dft", "energy_above_hull_meV_per_atom": 86, "magnetic_order": "none"}, "notes_on_the_results": {"notes": ["The free electrons' plasma energy is 4.76 eV (5.3 across c and 3.4 along c). The plasmon is given for light polarised across c, where the crystal conducts best. With the transitions between bands, the lowest plasmon lies at 12.10 eV, where that polarisation's ε₁ rises through zero and ε₂, with the free electrons' part, is 0.51.", "For light polarised across c, the ε₂ of the transitions between bands is already over 1 at 0.3 eV, the lowest energy that is looked at, so no onset is given. A clear window, in which it stays under 1 just above the plasmon, is looked for only where the plasmon lies under 5 eV.", "At 633 nm, by axis, ε is −1.5 + 17i across c and −8.7 + 14i along c. Depending on the polarisation, it reflects 53% across c and 63% along c, a contrast of 10 points.", "The absorption of a small sphere of it in water has no strong, clear peak between 0.5 and 5 eV, but rises to 84 μm² per μm³ by 5 eV. The sphere's plasmon needs ε₁ near −3.5 and a small ε₂.", "From 0.32 eV to 0.49 eV, ε₁ is negative for one polarisation and positive for another. But to count as hyperbolic it has to be larger in size than ε₂ in both, and no such range is 0.05 eV wide. Within that stretch it comes nearest at 0.40 eV, where ε is −147 + 97i across c and 21 + 146i along c."]}, "run_times": {"this_property": ["r²SCAN single point with independent-particle optics (10 atoms, 294 k-points, 147-point k-mesh for the optics, 137 bands, k·p interpolation between the k-points): 2.2 min on 4 vCPUs (Intel Xeon)."]}}